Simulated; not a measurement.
{"formula": "K3Mg2PuCl9", "space_group": "P-3m1", "property": "electric field gradients and quadrupole couplings", "method": {"name": "r²SCAN+U (U = 1 eV on Pu)", "program": "dft", "known_error": "In our tests on 74 crystals, none a known magnet or with a U, 83 quadrupole couplings lay typically 10% from the measured ones, but small ones can be far off, and in four salts with nearly degenerate d orbitals Fe's Mössbauer splittings were mostly 1.6 to 3 times too large."}, "notes": ["The gradients are for atoms at rest. Vzz is the tensor's principal value of largest size. A coupling is the size of eQVzz/h, for the isotope's tabulated quadrupole moment Q (Stone, IAEA, INDC(NDS)-0833, 2021). A site's number counts its element's sites in the structure's order.", "Spin–orbit coupling is left out, which can move the gradients at and beside Pu. In our tests it moved some heavy elements' by next to nothing, and Bi's in Bi₂Se₃ by over half.", "The gradients are those of the magnetic state, whose order, uneven filling of the orbitals or slight distortion can give a site a gradient or an asymmetry that the structure's symmetry forbids. Where it makes a site's atoms differ, the largest is given. An NQR line leaves out the hyperfine field of that order, which would split it.", "The remaining notes are on the crystal's structure and ground state.", "In our tests, r²SCAN+U put plutonium's dihalides, Pu₂Cl₅ and Pu₂Br₅ 40 to 110 meV per atom below mixtures of the metal and the trihalide. That is doubtful, since a study of the phase diagram of Pu and PuCl₃ found no lower chloride (Los Alamos report LADC-5728).", "The ground state's two gaps alone don't show whether spin–orbit coupling has inverted the bands.", "With spin–orbit coupling a gap in r²SCAN+U is usually too narrow, unless the bands are inverted, so it needn't be nearer the real one than the gap without.", "r²SCAN+U can choose the wrong magnetic order, or give one to a crystal that really has none."], "caution": "The crystal's structure or ground state is in some doubt; see the notes after the results.", "structure": {"cell": {"a": 7.204, "c": 9.368}, "sites": [["K", "1a", 0, 0, 0], ["K", "2d", "1/3", "2/3", 0.2756], ["Mg", "2d", "1/3", "2/3", 0.8433], ["Pu", "1b", 0, 0, 0.5], ["Cl", "3e", 0.5, 0, 0], ["Cl", "6i", 0.1716, 0.8284, 0.6954]], "relaxed_in": "r²SCAN+U (U = 1 eV on Pu)", "starting_structure": "a calculated one from the Alexandria database"}, "values": {"sites": {"K1": {"Vzz_1e21_V_per_m2": -0.199, "asymmetry": 0.22, "isotope": "39K", "quadrupole_coupling_size_MHz": 0.29, "highest_NQR_line_MHz": 0.146}, "K2": {"Vzz_1e21_V_per_m2": 0.27, "asymmetry": 0.12, "isotope": "39K", "quadrupole_coupling_size_MHz": 0.395, "highest_NQR_line_MHz": 0.198}, "Mg": {"Vzz_1e21_V_per_m2": 0.084, "asymmetry": 0.06, "isotope": "25Mg", "quadrupole_coupling_size_MHz": 0.402, "highest_NQR_line_MHz": 0.12}, "Pu": {"Vzz_1e21_V_per_m2": null}, "Cl1": {"Vzz_1e21_V_per_m2": 7.64, "asymmetry": 0.1, "Vzz_axis": "towards a neighbouring Mg", "isotope": "35Cl", "quadrupole_coupling_size_MHz": 15.1, "highest_NQR_line_MHz": 7.55}, "Cl2": {"Vzz_1e21_V_per_m2": 5.33, "asymmetry": 0.22, "Vzz_axis": "towards a neighbouring Mg", "isotope": "35Cl", "quadrupole_coupling_size_MHz": 10.5, "highest_NQR_line_MHz": 5.3}}}, "ground_state": {"method": "r²SCAN+U", "program": "dft", "energy_above_hull_meV_per_atom": 60, "magnetic_order": "ferromagnetic", "kind_of_order_is_decided_in_this_method": false}, "notes_on_the_results": {"notes": ["In 10²¹ V/m², Vzz comes out as −17.8 (asymmetry 0.25) at Pu. That isn't given as a value, since the f shell may be partly filled, and this calculation can't be relied on for which of its orbitals are filled.", "By Löwdin's projections, Cl1's p orbital along the axis of Vzz holds 1.88 electrons, and the two across it 1.96 each on average; Cl2's p orbital along the axis of Vzz holds 1.83 electrons, and the two across it 1.91 each on average. These counts move charge from anions to cations, so they compare only between sites with like neighbours, and to about 0.03 electron. In our tests an imbalance of under 0.2 electron followed the gradient poorly.", "The remaining notes are on the crystal's structure and ground state.", "The ground state's moments on plutonium are the spins alone, without the orbital moments that spin–orbit coupling brings. The real moments on plutonium, and their order, may be quite different, or they may vanish.", "The magnetic order is undecided, since the lowest states are too close to rank with confidence. The spins lie 7.2 Å or more apart and hardly couple, so they would be paramagnetic at all but the lowest temperatures.", "The gap depends on the order: in r²SCAN+U and on the same k-points, another state, with opposed spins and no net moment, has a gap that is 0.09 eV wider.", "An order of the f orbitals shifts atoms by up to 0.02 Å, which is averaged out in the structure that is given.", "The electrons with a U may settle in several states, and this is the lowest that a search found in this cell."]}, "run_times": {"this_property": ["r²SCAN+U single point with electric field gradients (15 atoms, 84 k-points, spin-polarised): 33 s on 16 vCPUs (Intel Xeon).", "r²SCAN+U single point (15 atoms, 84 k-points, spin-polarised): 44 s on 16 vCPUs (Intel Xeon).", "Together these used 21 vCPU-minutes."]}}